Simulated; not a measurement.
{"formula": "Ba3MgSn3", "space_group": "C2/m", "property": "Bader charges", "method": {"name": "r²SCAN, with Bader's analysis of the density", "program": "our DFT code", "known_error": "In our tests on over 100 crystals, our DFT code's and VASP's mean charges of an element differed by 0.01 e in the median, and by about 0.3 e at most, in perchlorates, where our DFT code's match a calculation with all the electrons."}, "notes": ["Sites are numbered by element in the order of the structure's list, and are given only where an element's atoms differ by 0.05 e or more.", "A Bader charge is not an oxidation state: in a salt it's usually smaller, and in an alloy it also counts how the atoms share the space.", "Our own script averages the atoms' charges, and gives any maximum of the density on a bond between two like atoms of a non-metal or metalloid to those atoms.", "Electrons between the atoms, as in an electride, count as an atom's unless the density has a maximum there.", "The values leave out spin–orbit coupling."], "values": {"mean_charges_e": {"Ba": 1.18, "Mg": 1.3, "Sn": -1.61}, "charges_of_unlike_sites_e": {"Sn1": -1.9, "Sn2": -1.2, "Sn3": -1.74}, "mean_basin_volumes_Å3": {"Ba": 32.3, "Mg": 10.9, "Sn": 49.9}}, "structure": {"cell": {"a": 12.547, "b": 5.281, "c": 16.691, "beta": 111.45}, "sites": [["Ba", "4i", 0.0284, 0, 0.3798], ["Ba", "4i", 0.095, 0, 0.9217], ["Ba", "4i", 0.2451, 0, 0.2251], ["Mg", "4i", 0.2598, 0, 0.5937], ["Sn", "4i", 0.371, 0, 0.4594], ["Sn", "4i", 0.3896, 0, 0.9238], ["Sn", "4i", 0.4513, 0, 0.7662]], "relaxed_in": "r²SCAN", "starting_structure": "a calculated one from the Alexandria database"}, "ground_state": {"method": "r²SCAN", "program": "our DFT code", "energy_above_hull_meV_per_atom": 33, "magnetic_order": "none"}, "run_times": {"this_property": ["Our DFT code, r²SCAN single point with Bader charges (14 atoms, 200 k-points): 28 s on 16 vCPUs (AMD EPYC)."]}}